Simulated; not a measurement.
{"formula": "MnTiMoO6", "space_group": "P4_2nm", "property": "magnetocrystalline anisotropy and orbital moments", "method": {"name": "r²SCAN with spin–orbit coupling, by second variation with a local stand-in for r²SCAN's exchange–correlation kernel in the spins' response", "program": "dft", "known_error": "Our tests hardly cover such a crystal, and so don't give its error."}, "notes": ["Orbital moments are means over a site's atoms, within atomic spheres, in second variation, and positive where parallel to the atom's spin.", "The anisotropy field is 2K/M, the magnetic hardness is √(K/μ₀M²), and the bound on the energy product is for a coercivity as large as that field.", "With 4d and 5d ions we have set three insulators against measurements, whose sizes are uncertain by a factor of two or three. For SrRu₂O₆ and NaOsO₃ r²SCAN gave the measured easy axis, but a smaller size, by up to about five times, or fifteen with canting left out. For (NH₄)₂ReF₆, with rubidium standing in for its ammonium, it gave about twice the size that a powder's susceptibility suggests, and the other sign.", "The finest k-mesh has 576 points, with 112 empty bands and a smearing of 0.05 eV.", "The anisotropy is for 0 K, and includes the dipolar energy. We haven't tested the orbital moments against measurements.", "The remaining notes are on the crystal's structure and ground state.", "The gap in r²SCAN+U may be too narrow, but a U on Mo or W can also open a gap in a crystal that is really a metal.", "r²SCAN+U can choose the wrong magnetic order, or give one to a crystal that really has none."], "caution": "Some of these results are doubtful; see the notes after them.", "structure": {"cell": {"a": 4.548, "c": 9.254}, "sites": [["Mn", "2a", 0, 0, 0], ["Ti", "2a", 0, 0, 0.338], ["Mo", "2a", 0, 0, 0.667], ["O", "4c", 0.1992, 0.1992, 0.4973], ["O", "4c", 0.2013, 0.2013, 0.8267], ["O", "4c", 0.2049, 0.2049, 0.173]], "relaxed_in": "r²SCAN+U (U = 1.7 eV on Mn, 1.4 eV on Ti and 2.7 eV on Mo)", "starting_structure": "a calculated one from the Alexandria database"}, "values": {"anisotropy_constant_MJ_per_m3": 0.62, "anisotropy_energy_meV_per_magnetic_atom": 0.19, "easy_axis": "c", "direction_is_clear_of_the_known_error": null, "anisotropy_field_T": 2.6, "magnetic_hardness_parameter": 1.45, "bound_on_the_energy_product_kJ_per_m3": 74, "spin_magnetisation_T": 0.61, "orbital_moments_μB": {"spins along c": {"Mn": -0.017, "Mo": -0.033}, "spins along a": {"Mn": -0.009, "Mo": -0.03}}}, "ground_state": {"method": "r²SCAN+U", "program": "dft", "energy_above_hull_meV_per_atom": 62, "magnetic_order": "ferromagnetic"}, "notes_on_the_results": {"notes": ["These values may be far off, even in sign, since it is an insulator whose Mn has 4 of one spin's d orbitals, and none of the other's, over 80% full.", "Spin–orbit coupling is added to the collinear state by second variation. In r²SCAN the spin moments within atomic spheres are Mn 3.42, Ti 0.10, Mo 0.49 μB. This calculation leaves out the U, so its moments and gap differ from the ground state's. The magnetic atoms are taken to be those of Mn and Mo. Without spin–orbit coupling, and on a rough k-mesh, the gap is about 0.3 eV.", "The easy axis comes out as c. Spins at right angles to it, along a, cost 0.186 meV per magnetic atom more, so K = 0.62 MJ/m³, to within about 0.05 from the k-points and their smearing. In our tests on insulators semilocal functionals have missed by as much as this K, so which direction is easiest is in some doubt.", "In meV per magnetic atom, the energy along a less that along c is made of +0.186 from spin–orbit coupling in second variation and +0.000 from the dipolar fields of every atom's moment, an anion's too (without a sample's shape). Half the change in each element's spin–orbit energy is Mn +0.128, Ti +0.005, Mo +0.063, O −0.010. That splits what two elements cause together equally between them, and would add up to the first part if second order were exact.", "The DFT code's own check of how the spins respond is poor here, so second variation may be far off a self-consistent result."]}, "run_times": {"this_property": ["r²SCAN single point with force-theorem magnetic anisotropy (18 atoms, 72 k-points, spin-polarised): 1.8 min on 4 vCPUs (AMD EPYC).", "r²SCAN single point with force-theorem magnetic anisotropy (18 atoms, 72 k-points, 576-point k-mesh for the non-self-consistent bands, spin-polarised): 92 s on 16 vCPUs (AMD EPYC).", "pymatgen, Ewald sums of magnetic dipoles: 1 s on 4 vCPUs (AMD EPYC).", "Together these used 32 vCPU-minutes."]}}